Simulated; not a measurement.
{"formula": "Mn2Ni5Zn2", "space_group": "C2/m", "property": "relaxed structure and formation energy", "method": {"name": "r²SCAN", "program": "dft", "known_error": "On magnetic metals in our tests, it missed measured formation enthalpies by 0.08 eV per atom and volumes by 2% on average. Its competing phases and elements may have used any of our builds. Put on one zero, their energies agreed within 0.13 meV per atom in nine of ten, but about one magnetic run in fifty ended in another state."}, "notes": ["A learned potential took the relaxation's first steps, and DFT finished it. No distortion of lower symmetry was looked for, except any that an order of spins or orbitals brings, so the crystal may be unstable against one.", "The hull is built from a list of measured and predicted phases of these elements, in the same method. Most of those were relaxed by a learned potential and then loosely by DFT, which in a few left the potential's cell as it was.", "In our tests the cohesive energies of 22 transition metals missed by 0.4 eV per atom on average, and a compound carries its elements' errors in proportion.", "The states at the Fermi level are averaged over about 0.1 eV.", "A label such as Ni1 counts that element's sites, in the structure's order.", "The formation energy is relative to antiferromagnetic δ-Mn (lower in r²SCAN than its usual form), ferromagnetic fcc Ni and hcp Zn.", "Our list of phases has no other structure of this formula, so none was compared.", "r²SCAN can give a metal moments that are too large, or that the real one lacks, and can choose the wrong order."], "structure": {"cell": {"a": 12.153, "b": 2.913, "c": 6.432, "beta": 111.24}, "sites": [["Mn", "4i", 0.4393, 0, 0.6589], ["Ni", "2a", 0, 0, 0], ["Ni", "4i", 0.1094, 0, 0.6761], ["Ni", "4i", 0.2248, 0, 0.3376], ["Zn", "4i", 0.3348, 0, 0.9906]], "relaxed_in": "r²SCAN", "before_relaxation": {"source": "a calculated one from the Alexandria database", "space_group": "C2/m", "cell": {"a": 12.95, "b": 2.674, "c": 7.28, "beta": 121.23}, "sites": [["Mn", "4i", 0.4387, 0, 0.6563], ["Ni", "2a", 0, 0, 0], ["Ni", "4i", 0.1091, 0, 0.6716], ["Ni", "4i", 0.2247, 0, 0.3377], ["Zn", "4i", 0.3354, 0, 0.9911]]}}, "values": {"formation_energy_eV_per_atom": -0.171, "energy_above_hull_meV_per_atom": 89, "cohesive_energy_eV_per_atom": 3.8, "band_gap_eV": 0.0, "states_at_fermi_level_per_eV_per_atom": 0.4, "unenhanced_sommerfeld_coefficient_mJ_per_K2_per_mol_of_atoms": 0.93, "density_g_per_cm3": 8.36, "volume_Å3_per_atom": 11.79, "magnetic_order": "antiferromagnetic", "kind_of_order_is_decided_in_this_method": true, "net_moment_μB_per_formula_unit": 0.0, "dimensions_of_bonding": 3, "is_polar": false, "nearest_neighbours_Å": {"Ni–Ni": 2.44, "Ni–Zn": 2.45, "Mn–Ni": 2.48}, "neighbours": {"Mn": "9 Ni at 2.48 to 2.68 Å, 2 Zn at 2.85 Å and 3 Mn (2 at 2.91 and 1 at 2.92 Å)", "Ni1": "4 Zn at 2.46 Å, 4 Mn at 2.51 Å and 6 Ni (2 at 2.81, 2 at 2.85 and 2 at 2.91 Å)", "Ni2": "3 Zn (2 at 2.47 and 1 at 2.75 Å), 4 Mn (2 at 2.49 and 2 at 2.50 Å) and 7 Ni at 2.51 to 2.99 Å", "Ni3": "5 Ni (2 at 2.44, 2 at 2.51 and 1 at 2.81 Å), 2 Zn at 2.45 Å and 3 Mn (2 at 2.48 and 1 at 2.68 Å)", "Zn": "7 Ni at 2.45 to 2.75 Å, 4 Zn (2 at 2.56 and 2 at 2.91 Å) and 2 Mn at 2.85 Å"}, "lowest_mixture_of_other_formulas": [{"formula": "MnNi2Zn", "space_group": "Fm-3m", "share_of_atoms": 0.667, "formation_energy_eV_per_atom": -0.28, "structure_is_from": "the Materials Project"}, {"formula": "MnNi3", "space_group": "Pm-3m", "share_of_atoms": 0.222, "formation_energy_eV_per_atom": -0.203, "structure_is_from": "the Materials Project"}, {"formula": "NiZn", "space_group": "P4/mmm", "share_of_atoms": 0.111, "formation_energy_eV_per_atom": -0.254, "structure_is_from": "the Materials Project"}], "energy_above_that_mixture_meV_per_atom": 89}, "run_times": {"relaxation_and_ground_state": ["The learned potential PET-OMat, first guess at the structure, which DFT may not use (9 atoms): 12 s on 4 vCPUs (AMD EPYC).", "r²SCAN single point (9 atoms, 80 k-points, spin-polarised): 16 s on 4 vCPUs (Intel Xeon).", "r²SCAN single point, 34 runs (spin-polarised): from 7 s (9 atoms, 450 k-points, light settings) to 93 s (18 atoms, 432 k-points) on 16 vCPUs, summing to 16 min.", "r²SCAN relaxation, 8 runs (spin-polarised): from 41 s (18 atoms, 175 k-points, 4 steps) to 2.0 min (18 atoms, 432 k-points, 5 steps) on 16 vCPUs, summing to 9.8 min.", "r²SCAN single point with band energies (18 atoms, 432 k-points, bands at 303 k-points, spin-polarised): 1.9 min on 16 vCPUs (Intel Xeon).", "Together these used 7.3 vCPU-hours."]}}